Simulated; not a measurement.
{"formula": "Ba2TbSbO6", "space_group": "Fm-3m", "property": "infrared spectrum", "method": {"name": "r²SCAN, from the harmonic vibrations at Γ and the Born charges", "program": "our DFT code", "known_error": "In our tests of r²SCAN on 200 measured infrared and Raman lines of 41 crystals, half of the frequencies were within 1.6% and nine in ten within 7%, soft ones worst, but no intensity was compared with a measurement; none of those tests used our PAW files with 4f in the core."}, "notes": ["By symmetry, the optical modes are A1g + Eg + 2T2g, seen in Raman spectra alone; 4T1u, seen in infrared spectra alone; and T1g + T2u, seen in neither.", "Only a few kinds of bond are examined in naming a mode's motion, so it may also stretch others.", "The lines are at their harmonic, transverse frequencies, and a negative one is imaginary. Stability away from Γ wasn't calculated. Intensities are areas, averaged over directions and for a mole of the formula as it's written. A relative one has the largest as 100, and is null where symmetry forbids the line. Only the main shares of the kinetic energy are given.", "The values leave out spin–orbit coupling.", "The remaining notes are on the crystal's structure and ground state.", "Tb is calculated as trivalent, with its 4f electrons held in the core, so their moment and levels are left out. Its PAW file is pslibrary's, regenerated with an added f projector that was set by agreement with VASP.", "Tb's filled 4f level can really lie above the anions' bands, and narrow the gap greatly.", "The gap in r²SCAN is usually too narrow, unless a real 4f level lies inside it.", "The ground state's values with spin–orbit coupling are our DFT code's without it, plus the changes that VASP finds in r²SCAN, since our DFT code can't add it with our PAW files that hold 4f electrons in the core."], "caution": "Some of these results are doubtful; see the notes after them.", "structure": {"cell": {"a": 8.458}, "sites": [["Ba", "8c", 0.25, 0.25, 0.25], ["Tb", "4a", 0, 0, 0], ["Sb", "4b", 0.5, 0.5, 0.5], ["O", "24e", 0.2646, 0, 0]], "relaxed_in": "r²SCAN", "starting_structure": "a measured one from the Crystallography Open Database"}, "values": {"infrared_active_lines": 4, "strongest_line_cm-1": 616, "its_intensity_km_per_mol": 3146, "total_intensity_km_per_mol": 8279, "highest_polar_longitudinal_frequency_cm-1": 713, "lines": [{"frequency_cm-1": -29, "symmetry": "T1g", "relative_intensity": null, "raman_active": false, "kinetic_energy": "O 100%", "motion": "turns SbO₆ groups"}, {"frequency_cm-1": 99, "symmetry": "T2g", "relative_intensity": null, "raman_active": true, "kinetic_energy": "Ba 99%"}, {"frequency_cm-1": 104, "symmetry": "T1u", "relative_intensity": 30, "raman_active": false, "kinetic_energy": "Ba 57%, O 18%"}, {"frequency_cm-1": 190, "symmetry": "T1u", "relative_intensity": 59, "raman_active": false, "kinetic_energy": "Tb 60%, O 30%"}, {"frequency_cm-1": 233, "symmetry": "T2u", "relative_intensity": null, "raman_active": false, "kinetic_energy": "O 100%", "motion": "bends SbO₆ groups"}, {"frequency_cm-1": 321, "symmetry": "T1u", "relative_intensity": 75, "raman_active": false, "kinetic_energy": "Sb 54%, O 43%", "motion": "bends SbO₆ groups"}, {"frequency_cm-1": 370, "symmetry": "T2g", "relative_intensity": null, "raman_active": true, "kinetic_energy": "O 99%", "motion": "bends SbO₆ groups"}, {"frequency_cm-1": 581, "symmetry": "Eg", "relative_intensity": null, "raman_active": true, "kinetic_energy": "O 100%", "motion": "stretches Sb–O antisymmetrically"}, {"frequency_cm-1": 616, "symmetry": "T1u", "relative_intensity": 100, "raman_active": false, "kinetic_energy": "O 94%", "motion": "stretches Sb–O antisymmetrically"}, {"frequency_cm-1": 764, "symmetry": "A1g", "relative_intensity": null, "raman_active": true, "kinetic_energy": "O 100%", "motion": "stretches Sb–O symmetrically"}]}, "ground_state": {"method": "r²SCAN", "program": "our DFT code", "energy_above_hull_meV_per_atom": 0, "magnetic_order_without_4f_moments": "none"}, "notes_on_the_results": {"notes": ["The Born charges, as means over directions and each element's atoms, are 2.72 for Ba, 4.30 for Tb, 4.93 for Sb and −2.44 for O. A line's dipole needn't follow from the mean Born charges, since their principal values run from −3.39 to −1.97 for O. A flat surface's strongest phonon polariton, at which the permittivity is −1, lies at 690 cm⁻¹.", "The lowest vibration at Γ, at 29i cm⁻¹, is too near zero to tell whether the crystal would distort."]}, "run_times": {"this_property": ["Our DFT code, r²SCAN DFPT Γ-point phonons, permittivity and Born charges with their ground state (10 atoms, 4×4×4 k-mesh, 4×4×4 k-mesh for the field's response in a reduced basis, 8×8×8 k-mesh for the sum of the electric susceptibility): 2.5 min on 4 vCPUs (AMD EPYC)."]}}